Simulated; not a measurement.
{"property": "adsorption energy", "adsorbate": "N2", "adsorbate_name": "nitrogen", "adsorbate_formula": "N2", "surface": "bare α-Al₂O₃(0001)", "series": ["Adsorption of light diatomic gases on bare α-Al₂O₃(0001), changing the molecule", "Adsorption of N2 on bare oxides, changing the oxide", "Adsorption of N2 on α-Al₂O₃(0001), changing how the surface is ended"], "definition": "The energy of the slab with one adsorbate, less those of the relaxed clean slab and the free adsorbate, so that a negative one means binding. It has no zero-point, thermal or spin–orbit term.", "method": "Plane-wave PAW DFT, with a dipole correction and Gaussian smearing of 0.01 eV, extrapolated to none. r²SCAN+rVV10 relaxed the slabs at a cutoff of 570 eV with the Γ point. rev-vdW-DF2, RPBE-D3, HSE06-D3 and ωB97M-V are self-consistent single points on those structures, at 510 eV (570 for ωB97M-V). D3 is the dftd3 library's, with zero damping for RPBE and Becke–Johnson damping for HSE06. The free adsorbate is in a box, at Γ. The DFT code's cutoffs are the middle of a smooth edge, and its single points have its search for lower electronic states. The slab's runs have no spin, and that with the adsorbate was tested for a magnetic state.", "slab": "The slab was cut from the bulk crystal, with 4 Al–O₃–Al layers, of which the lowest is held. Its back is bare and relaxed. Its cell has 56 Al and 84 O, and one adsorbate on one side, which is 0.73 per nm².", "search": "The learned potential PET-MAD with D3 proposed poses from 80 starts and 24 further moves. DFT took a few steps in 5 trials, and went on to relax 3. The search was for the whole molecule, and didn't look for its reactions, whose products may lie much lower. Starts were put in contact, so a barrier may lie between the gas and a structure here.", "known_errors": "Against 25 measured energies of small molecules on bare MgO, TiO₂ and ZnO, r²SCAN+rVV10 passed our check. It missed them by 0.12 eV on average (20% of their mean), always binding too strongly, and changes between like cases by 0.08 eV (23%). The other methods' errors in the energies were 9% in rev-vdW-DF2, 17% in RPBE-D3, 24% in HSE06-D3 and 19% in ωB97M-V. In 76 adsorptions of molecules on silicon and, less often, its oxide and nitride, mostly weak ones, the mean differences from our values corrected to CCSD(T) were 8% (0.05 eV) for r²SCAN+rVV10, 10% for rev-vdW-DF2, 12% for ωB97M-V, 15% for RPBE-D3 and 17% for HSE06-D3. In 70 random cases, two searches that were at least as thorough as this one differed by over 0.05 eV in five (by up to 1.2 eV, or about 50%), and in a sixth only one of them found a minimum with the molecule whole. So a lower structure is missed in a few per cent or more. In 25 cases, 1.3 to 2 times the area moved the energy by 0.02 eV on average (1%), and 0.19 at most. In 27 cases on nine crystalline faces, a slab half as thick again moved it by 0.01 eV on average (1%) and 0.08 at most, but on rutile TiO₂(110) the thickness moved it by up to 0.3 eV (12%).", "adsorption_energy_eV": {"r²SCAN+rVV10": -0.49, "rev-vdW-DF2": -0.42, "RPBE-D3": -0.36, "HSE06-D3": -0.47, "ωB97M-V": -0.43}, "agreement": "The 5 functionals agree on the sign. They span 0.13 eV, or 27% of r²SCAN+rVV10's value.", "in_r²SCAN+rVV10": {"geometry": {"about": "A bond here is a distance within 0.4 Å of the sum of two covalent radii, or 0.3 Å with H.", "binding": "1 of its N is bonded to 1 Al of the surface.", "bonds_to_the_surface": {"adsorbate N to surface Al (which had bonds to 3 O)": {"ang": [2.12], "bond_index_ICOBI": [0.34]}}, "height_of_its_lowest_N_over_the_outermost_Al_and_O_ang": 2.39, "its_most_changed_bonds_free_and_adsorbed_ang": {"N–N": [[1.092, 1.09]]}, "largest_move_in_the_slab_but_for_H_ang": {"Al": 0.17}, "shortest_distance_to_its_periodic_images_ang": 12.58}, "parts_of_the_energy_eV": {"straining_the_slab": 0.07, "straining_the_adsorbate": 0.0, "joining_the_two_in_those_shapes": -0.56}, "rVV10's_term_within_the_whole_eV": -0.09, "bader_charges_e": {"net_on_the_adsorbate's_atoms": -0.02, "at_its_closest_bonds_before_and_after": {"adsorbate N": [0.0, -0.17], "surface Al (which had bonds to 3 O)": [2.55, 2.57]}}, "dipole_of_the_free_adsorbate_debye": 0.0, "shift_of_the_vacuum_level_on_adsorption_eV": -0.34, "vibrations": {"about": "Harmonic and unscaled. The slab is fixed but for atoms bonded to the adsorbate (unless 6.5 or more times as heavy as their partner), so some modes are partly the slab's. The zero-point change is with all of it fixed. The adsorbed list has only modes with over 12% of their kinetic energy on the adsorbate. Modes against the surface are rough, and those under 100 cm⁻¹ aren't listed.", "free_per_cm": [2430], "adsorbed_per_cm": [2445, 240, 239, 172], "change_of_zero_point_energy_on_adsorption_eV": 0.05}, "structure": {"about": "In Å, from the slab's nearest atom, with z along the outward normal.", "cell_ang": [[12.576, 0.0, 0.0], [-6.288, 10.891, 0.0], [0.0, 0.0, 24.0]], "adsorbate": ["N -0.01 0.02 3.21", "N 0.00 0.01 2.12"], "nearest_atoms_of_the_slab": ["Al 0.00 0.00 0.00", "O -0.27 1.64 -0.32", "O -1.29 -1.06 -0.32", "O 1.56 -0.58 -0.32", "O -2.91 0.97 -0.30", "O 2.29 2.04 -0.30", "O 0.62 -3.00 -0.30", "Al -1.79 2.06 -1.18", "Al 2.68 0.52 -1.18", "Al -0.89 -2.58 -1.18"]}}, "orbital_levels_from_the_vacuum_eV": {"about": "A thin slab's edges differ from a thick crystal's, and may be those of either face. An empty level within 1.2 eV of the vacuum is left out.", "r²SCAN+rVV10": {"clean_slab_over_the_whole_zone": {"highest_filled": -6.63, "lowest_empty": -1.29}, "free_adsorbate": {"highest_filled": -10.7, "lowest_empty": -1.54}, "with_the_adsorbate_on_the_mesh": {"highest_filled": -6.31, "lowest_empty": -3.01, "shares_of_those_on_the_adsorbate": [0.0, 0.95]}}, "HSE06": {"clean_slab_over_the_whole_zone": {"highest_filled": -7.37}, "free_adsorbate": {"highest_filled": -11.78}, "with_the_adsorbate_on_the_mesh": {"highest_filled": -7.02, "lowest_empty": -2.33, "shares_of_those_on_the_adsorbate": [0.0, 0.95]}}}, "runs_below": "They are those on the slab with its adsorbate, and any that ran out of memory. The references' had like inputs, and are left out with their warnings. The first steps were stopped after six on purpose, which the DFT code can call a failure.", "run_times": ["search for poses with the learned potential PET-MAD-S 1.6.0 and D3 (142 atoms): 827 s on 16 vCPUs (Intel Xeon).", "r²SCAN+rVV10 first steps from several poses in the DFT code, 2 runs (142 atoms): 76 to 210 s each on 8 vCPUs (AMD EPYC).", "r²SCAN+rVV10 relaxation, 3 runs (142 atoms): 100 to 123 s each on 8 vCPUs (AMD EPYC, Intel Xeon).", "r²SCAN+rVV10 forces at displaced structures, for vibrations, in the DFT code (142 atoms): 718 s on 8 vCPUs (AMD EPYC).", "r²SCAN+rVV10 single point (142 atoms): 193 s on 8 vCPUs (AMD EPYC).", "rev-vdW-DF2 and RPBE single points (142 atoms): 47 s on 8 vCPUs (AMD EPYC).", "HSE06 single point (142 atoms): 11 s on one H200.", "ωB97M-V single point (142 atoms): 15 s on one H200."]}